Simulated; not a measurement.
{"formula": "LuFe2O4", "space_group": "P2/c", "property": "the elastic constants, and the bulk, shear and Young's moduli, in HSE06", "method": {"name": "small strains in HSE06, starting from the crystal as relaxed in HSE06", "program": "dft", "run_in": "HSE06", "as_run": ["The DFT code strained the relaxed crystal in HSE06. Its stresses aren't corrected for its coarse k-mesh, since we make no such correction for a magnetic insulator."], "in_general": "The crystal is relaxed in HSE06, with D3 dispersion if its ground state is in HSE06+D3 or has layers, chains or molecules, and strained slightly along each independent direction, in its magnetic order. Each cell's atoms are relaxed on a coarse k-mesh, and r²SCAN's change of stress on a fine one corrects for that, except in magnetic, correlated or nearly gapless insulators. The moduli are Hill's means at 0 K. The DFT code relaxes the crystal and each strained cell's atoms, and gives the stresses. Our own scripts combine them and fit the constants."}, "notes": ["The DFT code strained the relaxed crystal in HSE06. Its stresses aren't corrected for its coarse k-mesh, since we make no such correction for a magnetic insulator."], "caution": "Some of these results are doubtful; see the notes after them.", "structure": {"cell": {"a": 8.549, "b": 3.483, "c": 5.876, "beta": 103.76}, "sites": [["Lu", "2e", 0, 0.2504, 0.25], ["Fe", "4g", 0.3633, 0.248, 0.0544], ["O", "4g", 0.1255, 0.2494, 0.958], ["O", "4g", 0.3834, 0.2543, 0.3982]], "relaxed_in": "HSE06", "starting_structure": "a calculated one from the Materials Project"}, "values": {"bulk_modulus_in_HSE06_in_GPa": null, "shear_modulus_in_HSE06_in_GPa": null, "Young's_modulus_in_HSE06_in_GPa": null}, "notes_on_the_results": {"notes": ["Stiffness: a strain of about 1% moves atoms by up to 0.19 Å, too far for the stresses to be taken as linear in it, so there are no reliable elastic constants. The crystal is very soft along that motion, or unstable. Atoms of the site O2 move furthest, one of them roughly along c, under the strain ε₂ = −1%, ε₄ = −0.4%, ε₆ = −1.5% (x along a and y in the plane of a and b).", "A linear fit to the stresses all the same gives, in GPa, C₁₁ = 233, C₁₂ = 137, C₁₃ = 116, C₂₂ = 247, C₂₃ = 133, C₃₃ = 235, C₄₄ = 72.8, C₅₅ = 56.0, C₆₆ = 28.5, C₁₅ = 2.7, C₂₅ = −14.2, C₃₅ = −8.1, C₄₆ = −1.6 (atoms relaxed under strains of about 1%, x along a and y in the plane of a and b). Hill's mean of those gives a bulk modulus of 165 GPa and a shear modulus of 50.7 GPa. These numbers may be far off, and don't count as results."]}, "run_times": {"this_calculation": ["HSE06 relaxation in a fixed cell for the elastic constants, 9 runs (28 atoms, 30 k-points, spin-polarised): from 81 s (7 steps) to 8.5 min (13 steps) on 32 vCPUs, summing to 31 min."]}}